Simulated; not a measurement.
{"formula": "ScRuIn", "space_group": "I4mm", "property": "Mössbauer parameters", "of": {"nucleus": "99Ru"}, "method": {"name": "r²SCAN", "program": "dft", "known_error": "In our tests its isomer shifts missed 11 measured ones by 0.06 mm/s on average, of a range of 1.9."}, "notes": ["The parameters are for atoms at rest. Velocities are for the γ ray of 89.4 keV. The coupling is eQVzz, for the excited level's tabulated quadrupole moment Q of +231 mb (Stone, IAEA, INDC(NDS)-0833, 2021).", "The isomer shift is against Ru metal, from the density at the nucleus by a straight line that is fitted to the measured shifts of 11 sites. Four of those are complex ions, which we calculated in salts of our own choice. We haven't compared this nucleus's calculated couplings with measured ones.", "Spin–orbit coupling is left out, which can move the gradients at and beside In. In our tests it moved some heavy elements' by next to nothing, and Bi's in Bi₂Se₃ by over half.", "The remaining notes are on the crystal's structure and ground state.", "In an intermetallic compound, boride, carbide or silicide of a transition metal, the gap in r²SCAN can be too wide as well as too narrow."], "structure": {"cell": {"a": 3.363, "c": 9.593}, "sites": [["Sc", "2a", 0, 0, 0], ["Ru", "2a", 0, 0, 0.3579], ["In", "2a", 0, 0, 0.6947]], "relaxed_in": "r²SCAN", "starting_structure": "a calculated one from the Alexandria database"}, "values": {"sites": {"Ru": {"isomer_shift_mm_per_s": -0.48, "quadrupole_coupling_mm_per_s": -0.73, "Vzz_1e21_V_per_m2": -9.48, "asymmetry": 0, "Vzz_axis": "along c"}}}, "ground_state": {"method": "r²SCAN", "program": "dft", "energy_above_hull_meV_per_atom": 0, "magnetic_order": "none"}, "notes_on_the_results": {"notes": ["By Löwdin's projections, Ru's d orbitals hold 7.54 electrons, and dxy + dx²−y² − (dxz + dyz)/2 − dz² is −0.20, with z along the axis of Vzz. These counts move charge from anions to cations, so they compare only between sites with like neighbours, and to about 0.03 electron. A positive imbalance makes Vzz more positive, but uneven p orbitals, which aren't counted, often outweigh it."]}, "run_times": {"this_property": ["r²SCAN single point with electric field gradients (3 atoms, 800 k-points): 7 s on 4 vCPUs (AMD EPYC).", "r²SCAN single point (3 atoms, 800 k-points): 6 s on 4 vCPUs (AMD EPYC).", "Together these used 52 vCPU-seconds."]}}